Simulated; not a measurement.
{"formula": "InTiSe2", "space_group": "R-3m", "property": "orbital make-up of the electronic states", "method": {"name": "r²SCAN, with Löwdin's projections of the states", "program": "our DFT code", "known_error": "In our tests on 61 crystals, our DFT code and VASP agreed within 0.05 eV on a centre and 1 point on a share nine times in ten, but another choice of orbitals often changes a share by 10 to 60% of itself, and typically moves a centre by 0.1 eV, or by 0.3 for an early metal's d and 0.7 for a metal's p."}, "notes": ["Our DFT code projects the states on free atoms' orbitals, made orthogonal by Löwdin's method, and our own script averages over energy, so counts and shares are approximate.", "A shell's centre is the mean energy of the middle 80% of its filled states, over all its element's atoms, and its marks are the means around their 10% and 90% points. Its count includes its share of the bonds, so a formally empty shell has one too.", "Energies are from the Fermi level, and states are counted down to −17 eV. A shell may have gaps between its marks, so its centre is a mean and needn't be a level. Weight in a distant band can pull a mark far out, and the centre too.", "Densities of states are of both spins, and are converged to about 5%, except beside narrow peaks and in dips. Those at the Fermi level are averaged over about 0.1 eV, so beside a steep edge they take in its tail.", "The rest of the states lies in shells that aren't named, such as most elements' outer s, or in no orbital, as between the atoms. Most metals' empty p shells aren't projected on, so their neighbours' counts and shares take in part of that weight.", "These states are calculated without spin–orbit coupling, which would split In 5p and Se 4p."], "caution": "The crystal's structure or ground state is in some doubt; see the notes after the results.", "values": {"filled_shells": {"In 5s": {"electrons_per_atom": 1.5, "centre_eV": -4.42, "lower_mark_eV": -6.9, "upper_mark_eV": -1.3}, "In 5p": {"electrons_per_atom": 1.5, "centre_eV": null, "lower_mark_eV": null, "upper_mark_eV": -0.3}, "Ti 3d": {"electrons_per_atom": 2.8, "centre_eV": -3.03, "lower_mark_eV": null, "upper_mark_eV": -0.5}, "Se 4p": {"electrons_per_atom": 4.5, "centre_eV": -3.56, "lower_mark_eV": -5.3, "upper_mark_eV": -1.7}}, "states_at_the_fermi_level_per_eV_per_atom": 0.56, "mean_states_per_eV_per_atom_in_ranges_from_the_fermi_level": {"−1.5 to 0 eV": 0.28, "−0.3 to 0 eV": 0.42, "0 to 0.3 eV": 0.65, "0 to 1.5 eV": 0.9}, "shares_at_the_fermi_level_percent": {"Ti 3d": 61, "In 5p": 22, "Se 4p": 9, "In 5s": 5, "the rest": 3}, "states_at_the_fermi_level_per_eV_per_atom_of_its_element": {"In 5s": 0.12, "In 5p": 0.49, "Ti 3d": 1.36, "Se 4p": 0.099}}, "structure": {"cell": {"a": 3.523, "c": 27.404}, "sites": [["In", "3a", 0, 0, 0], ["Ti", "3b", 0, 0, 0.5], ["Se", "6c", 0, 0, 0.1106]], "relaxed_in": "r²SCAN", "starting_structure": "a calculated one from the Alexandria database"}, "ground_state": {"method": "r²SCAN", "program": "our DFT code", "energy_above_hull_meV_per_atom": 47, "magnetic_order": "ferromagnetic", "kind_of_order_is_decided_in_this_method": false}, "notes_on_the_results": {"notes": ["Part of In 5p lies far down, among the s bands, which pull its lower mark down to −9.2 eV, and can pull its centre too, which comes out at −3.09 eV, so neither is given as a value.", "Part of Ti 3d lies far down, among the s bands, which pull its lower mark down to −7.3 eV, so that isn't given as a value.", "Within 1.5 eV of the Fermi level the density of states, per eV and atom and averaged over about 0.1 eV, is highest (1.49) at +1.35 eV. Within 1.5 eV of the Fermi level it is lowest (0.19) at −0.75 eV.", "The remaining notes are on the crystal's structure and ground state.", "The magnetic order is undecided, since the lowest states are too close to rank with confidence. DFT often gives a metal weak moments that the real one lacks, so this one's may not be real."]}, "run_times": {"this_property": ["Our DFT code, r²SCAN single point with density of states, 3 runs (4 atoms, 22×22×22 k-mesh for the density of states, spin-polarised): from 45 s (12×12×12 k-mesh) to 2.2 min (18×18×18 k-mesh) on 16 vCPUs (AMD EPYC), summing to 5.1 min."]}}